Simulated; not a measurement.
{"formula": "Ti3AlC2", "space_group": "P6_3/mmc", "property": "relaxed structure and ground state", "method": {"name": "r²SCANh", "program": "dft", "in_general": "The crystal is relaxed with density functional theory in a plane-wave PAW code, using r²SCANh, a hybrid of r²SCAN with a tenth of exact exchange, with spin. DFT starts from a learned potential's guess (PET-MAD or PET-OMat) where that lies near the starting structure, and from the starting structure too where the guess goes far. A few collinear magnetic orders are tried wherever a moment survives, and the relaxation keeps the starting symmetry unless such an order lowers it. All this is at 0 K, for perfectly ordered crystals, without zero-point energy, spin–orbit coupling, a Hubbard U or long-range dispersion forces. Here r²SCAN relaxes each crystal first and searches its magnetic orders. r²SCANh then relaxes it again on a coarser k-mesh, and its energy is corrected to the usual mesh by the change that r²SCAN shows between the two. That leaves an error of about 2 meV per atom in an insulator, and up to 20 in a metal. Where both functionals give a crystal no moments and a gap of over 0.15 eV, and r²SCAN shows that the coarser mesh displaces its structure, that is corrected in the same way."}, "notes": ["r²SCANh began from r²SCAN's result, and ran on a coarser k-mesh. Its energy is corrected to the usual mesh by the change that r²SCAN shows between the two, which in a metal leaves it uncertain by 5 to 20 meV per atom."], "structure": {"cell": {"a": 3.062, "c": 18.563}, "sites": [["Ti", "2a", 0, 0, 0], ["Ti", "4f", "1/3", "2/3", 0.1273], ["Al", "2b", 0, 0, 0.25], ["C", "4f", "1/3", "2/3", 0.5696]], "relaxed_in": "r²SCANh", "starting_structure": "a calculated one from the Materials Project", "before_relaxation": {"space_group": "P6_3/mmc", "cell": {"a": 3.072, "c": 18.624}, "sites": [["Ti", "2a", 0, 0, 0], ["Ti", "4f", "1/3", "2/3", 0.1274], ["Al", "2b", 0, 0, 0.25], ["C", "4f", "1/3", "2/3", 0.5695]]}}, "values": {"volume_Å3_per_atom": 12.56, "density_g_per_cm3": 4.29, "formation_energy_eV_per_atom": -0.909, "band_gap_eV": 0.0, "magnetic_order": "none"}, "notes_on_the_results": {"notes": ["Relaxed Ti₃AlC₂: space group P6_3/mmc, 12 atoms in the primitive cell, 12.56 Å³ per atom, 4.29 g/cm³", "Neighbours: Ti1 has 6 C at 2.19 Å and 12 Ti (6 at 2.95 and 6 at 3.06 Å) [TiC₆ octahedron]. Ti2 has 3 C at 2.07 Å, 3 Al at 2.88 Å and 9 Ti (3 at 2.95 and 6 at 3.06 Å). Al has 6 Ti at 2.88 Å and 6 Al at 3.06 Å [anticuboctahedron]. C has 6 Ti (3 at 2.07 and 3 at 2.19 Å) [CTi₆ octahedron, angles 88 to 96°].", "Formation energy: −0.909 eV per atom, from ω-Ti (space group P6/mmm, ferrimagnetic in the lowest state that our search found in r²SCANh, unlike the real metal; r²SCANh puts this form 41 meV per atom lower than hcp Ti), fcc Al (space group Fm-3m) and graphite (space group P6_3/mmc).", "Magnetism: no moments. No lower state with moments came from a search in r²SCAN, or from a start with high spins in r²SCANh.", "r²SCAN had relaxed the crystal to 12.67 Å³ per atom.", "Band gap (r²SCANh): none, so it is a metal."]}, "run_times": {"this_calculation": ["r²SCAN single point, 7 runs (12 atoms): from 4 s (128 k-points) to 47 s (128 k-points, spin-polarised) on 4 vCPUs, summing to 1.8 min.", "r²SCAN relaxation (12 atoms, 288 k-points, 6 steps): 18 s on 16 vCPUs (Intel Xeon).", "r²SCANh single point, 3 runs (12 atoms, 128 k-points): from 83 s to 2.2 min (spin-polarised) on 16 vCPUs, summing to 5.2 min.", "r²SCANh relaxation (12 atoms, 128 k-points, 6 steps): 2.0 min on 16 vCPUs (AMD EPYC).", "Together these used 2.1 vCPU-hours."]}}